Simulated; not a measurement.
{"material": "amorphous SiO₂/largely crystalline HfO₂ with an oxide layer of 75% Ti and 25% Be", "family": "dipole layers between amorphous silica and largely crystalline hafnia", "design": {"dopant": "Ti", "codopant": "Be", "share": 25}, "added_cations_1e14_per_cm2": {"Be": 1.81, "Ti": 5.44}, "method": "Learned potentials made this structure. NEP89 quenched the two films, and PET-MAD relaxed them, and then, with every mass set to 25 u, melted the middle of the stack at 5000 K, held it at 3200 K for 4.5 ps, cooled it to 1400 K in 9 ps and then to 100 K, and relaxed it. r²SCAN at 500 eV (PAW, Γ point, dipole correction) then relaxed it for up to 12 steps, towards 0.12 eV/Å. Atoms tagged 0 stayed where the potentials put them, and those tagged 2 moved as one body. The undoped stacks' and crystalline oxides' values were calculated beforehand in the DFT code, with the same PAW files. A threshold shift is the vacuum step of a blank, which is the same stack with a layer of HfO₂, less this stack's.", "check_against_measurements": "This method missed its check: for six elements, differences between mean shifts were 0.32 V off, where 0.25 was allowed and predicting no change gives 0.44. That supports a large change's direction, and not its size. The other quantities are unchecked. No measured shift was compared for Be. Measured with Ti alone, in other stacks: about +0.25 V for 1 nm of its oxide (Maeng et al., Applied Physics Letters 96, 082905, 2010).", "limits": "There is no silicon channel, gate metal or fixed charge, and the layer was put at the interface by hand. The potentials have no explicit long-range electrostatics. PET-MAD's energies favour large dipoles more than r²SCAN's do, so it probably exaggerates differences between layers. The slab's free faces can set its gap. The melt's height is fixed by an assumed volume for each oxide, which the added thickness mostly repeats.", "note": "This is one small glass. Its step scatters from glass to glass by 0.6 to 1.2 V, depending on the layer, so only the mean of many is a prediction. A state's shares are as the DFT code divides it among the atoms, and another division would give other shares.", "zero_of_the_shifts": "The blank only adds HfO₂ to HfO₂, which should shift nothing, yet its vacuum step lies 0.26 ± 0.05 V from that of the stack with no layer, for an unknown cause. So the zero of these shifts is unsure by about that much, and those from the blank were mostly more negative than the measured ones. This layer's mean shift is negative from the blank and positive from the stack with no layer, so the calculation doesn't show which way it moves a threshold.", "threshold_shift_of_all_cells_V": {"mean": -0.066, "standard_error": 0.066, "cells": 126, "mean_from_the_stack_with_no_layer": 0.199}, "r2SCAN": {"vacuum_step_hafnia_less_silica_eV": -1.638, "slab_gap_eV": 3.165, "highest_filled_state_shares": {"O": 0.96, "Si": 0.0, "Hf": 0.04, "Ti": 0.0, "Be": 0.0}, "lowest_empty_state_shares": {"O": 0.2, "Si": 0.01, "Hf": 0.01, "Ti": 0.77, "Be": 0.01}, "threshold_shift_V": 0.094, "largest_force_left_eV_per_angstrom": 0.116, "dopants": {"Be": {"effective_coordination_number": 3.97, "oxygen_bond_angstrom": 1.672, "share_of_its_oxygens_on_Si": 0.0, "share_of_its_oxygens_on_Hf": 0.75}, "Ti": {"effective_coordination_number": 4.29, "oxygen_bond_angstrom": 1.873, "share_of_its_oxygens_on_Si": 0.39, "share_of_its_oxygens_on_Hf": 0.48}}, "Si_O_Si_bridges": 42, "oxygens_on_one_Si": 12, "O_O_bonds": 0}, "structure_from_the_learned_potentials": {"cell_angstrom": [10.5, 10.5, 29.0], "elements": "O Si Si Si O O O Si O O O O O O O Si O O Si Si O O Si O O Si O O Si O Si O Si O Si O O O Si O O O O O Si Si O O O Si O O O O Si O O Si O O O O O Si O Si O Si Si Si O O O O O Hf O Hf O O Hf Hf Hf Hf Hf O O O Hf O O O O Hf O Hf O O O O O O O O O O O O O Hf O Hf Hf O Hf Hf O O O O Hf Hf O O O Hf O O Hf O Hf Hf Hf O O O Hf O O O O Hf O O O Ti O Ti Ti O O O Ti O Ti O Be Ti O O O O O O Be O", "tags": "1110101001101010110001001000111010000111111011110110101010000101001110101111211111112121212222212212122212221221222111112111222111222211221221211111111111111111111111", "positions_angstrom": [[0.604, 8.916, 12.95], [6.078, 8.508, 10.427], [1.938, 5.459, 14.198], [6.634, 8.382, 7.648], [6.619, 7.965, 18.044], [3.826, 2.789, 8.963], [7.142, 7.357, 10.871], [9.465, 2.589, 8.416], [0.504, 2.255, 7.952], [1.952, 9.681, 15.056], [1.906, 7.641, 10.247], [0.215, 10.23, 7.909], [4.553, 8.014, 10.042], [9.564, 5.928, 6.228], [5.938, 9.547, 11.609], [0.152, 10.073, 6.274], [0.009, 3.319, 11.908], [4.416, 4.588, 10.741], [8.408, 1.641, 5.979], [4.251, 2.934, 7.423], [5.741, 6.997, 7.65], [3.029, 9.841, 11.272], [5.97, 5.375, 7.571], [7.142, 5.053, 6.507], [6.178, 2.73, 10.888], [5.689, 0.572, 6.241], [8.088, 7.968, 7.105], [10.138, 7.206, 8.539], [9.39, 2.163, 11.583], [1.686, 5.209, 12.637], [6.017, 4.324, 10.517], [8.391, 1.663, 7.614], [3.361, 3.414, 10.364], [6.766, 9.087, 9.09], [2.854, 0.858, 6.287], [1.548, 0.157, 5.615], [4.211, 0.313, 5.571], [1.321, 0.923, 10.145], [0.293, 7.342, 10.032], [3.588, 2.026, 14.762], [6.919, 5.0, 11.69], [10.337, 7.983, 15.216], [1.896, 4.093, 10.285], [4.683, 4.481, 7.124], [1.17, 8.43, 14.39], [3.252, 8.236, 10.994], [3.683, 7.528, 12.407], [9.182, 2.293, 9.978], [3.076, 2.492, 6.362], [4.439, 3.42, 14.585], [0.004, 5.874, 10.735], [6.43, 4.784, 9.007], [9.993, 8.596, 10.703], [9.149, 4.119, 8.019], [6.494, 2.478, 12.486], [2.651, 0.53, 7.897], [3.339, 4.682, 14.57], [9.586, 7.378, 7.005], [9.504, 0.503, 5.58], [8.792, 3.213, 5.58], [6.974, 1.133, 5.39], [3.333, 2.114, 11.353], [6.045, 9.573, 6.735], [2.374, 0.802, 11.402], [5.433, 1.809, 7.278], [8.686, 4.574, 6.525], [9.714, 0.573, 11.921], [9.774, 9.424, 12.086], [0.832, 4.63, 11.391], [1.196, 0.878, 8.531], [8.408, 8.958, 12.793], [10.424, 8.464, 6.108], [6.491, 0.278, 17.958], [1.133, 10.409, 19.14], [6.674, 5.337, 17.732], [8.3, 6.674, 18.12], [10.122, 1.275, 21.794], [6.563, 4.143, 19.509], [5.156, 6.789, 15.837], [1.266, 5.048, 19.202], [4.828, 1.402, 18.404], [10.119, 3.964, 19.453], [10.14, 9.096, 19.519], [6.581, 9.333, 19.519], [6.622, 5.054, 23.183], [8.315, 2.644, 19.913], [4.873, 9.006, 23.547], [4.796, 10.451, 19.788], [4.873, 7.638, 22.077], [9.454, 0.294, 16.885], [3.117, 3.804, 21.597], [6.621, 6.522, 21.788], [10.125, 3.803, 21.6], [10.121, 5.052, 23.186], [3.12, 1.274, 21.792], [6.587, 9.708, 13.47], [4.869, 3.757, 23.548], [1.374, 9.003, 23.549], [6.324, 7.248, 13.681], [10.121, 6.522, 21.793], [4.645, 5.229, 19.207], [1.374, 3.756, 23.56], [1.371, 0.945, 23.61], [8.371, 0.949, 23.608], [3.17, 2.836, 18.0], [8.368, 6.201, 23.607], [6.629, 3.801, 21.6], [4.873, 0.947, 23.602], [6.561, 2.786, 18.047], [4.872, 2.388, 22.076], [6.629, 9.051, 21.594], [1.572, 1.539, 18.068], [1.371, 7.637, 22.074], [1.37, 6.199, 23.607], [8.372, 7.64, 22.075], [2.969, 4.116, 19.545], [4.881, 7.925, 19.908], [1.363, 8.018, 19.979], [3.308, 7.913, 17.851], [1.402, 2.582, 19.931], [10.122, 10.3, 23.18], [3.051, 9.16, 19.347], [8.399, 2.548, 16.234], [7.463, 5.167, 15.044], [3.123, 6.523, 21.792], [6.624, 10.303, 23.179], [10.124, 9.052, 21.593], [9.598, 8.248, 17.782], [8.188, 1.41, 18.202], [8.364, 7.836, 19.974], [1.371, 2.39, 22.083], [8.374, 2.392, 22.081], [3.121, 10.299, 23.179], [8.377, 3.757, 23.558], [8.472, 10.392, 19.536], [6.257, 1.09, 13.238], [3.12, 5.052, 23.184], [6.625, 1.274, 21.789], [4.899, 2.726, 19.984], [4.873, 6.199, 23.61], [8.375, 9.006, 23.55], [4.939, 6.854, 17.923], [3.121, 9.051, 21.592], [8.446, 5.158, 19.569], [10.163, 2.474, 18.009], [2.111, 0.977, 14.653], [0.601, 5.202, 15.038], [7.172, 3.943, 16.341], [9.392, 6.019, 15.203], [0.963, 1.702, 15.942], [9.276, 5.264, 16.997], [1.718, 0.976, 12.907], [7.551, 6.531, 12.417], [8.025, 7.311, 15.986], [4.406, 7.573, 14.125], [7.636, 9.78, 15.251], [9.881, 1.854, 16.371], [8.983, 9.093, 16.092], [9.089, 6.212, 13.367], [2.25, 7.125, 14.471], [3.22, 0.288, 17.835], [8.134, 2.609, 12.507], [4.736, 9.232, 14.328], [5.438, 3.508, 15.859], [6.681, 6.648, 15.247], [5.429, 3.461, 13.296]]}, "structure_after_r2SCAN": {"cell_angstrom": [10.5, 10.5, 29.0], "elements": "O Si Si Si O O O Si O O O O O O O Si O O Si Si O O Si O O Si O O Si O Si O Si O Si O O O Si O O O O O Si Si O O O Si O O O O Si O O Si O O O O O Si O Si O Si Si Si O O O O O Hf O Hf O O Hf Hf Hf Hf Hf O O O Hf O O O O Hf O Hf O O O O O O O O O O O O O Hf O Hf Hf O Hf Hf O O O O Hf Hf O O O Hf O O Hf O Hf Hf Hf O O O Hf O O O O Hf O O O Ti O Ti Ti O O O Ti O Ti O Be Ti O O O O O O Be O", "tags": "1110101001101010110001001000111010000111111011110110101010000101001110101111211111112121212222212212122212221221222111112111222111222211221221211111111111111111111111", "positions_angstrom": [[0.513, 8.955, 12.934], [5.995, 8.599, 10.413], [1.816, 5.548, 14.172], [6.634, 8.382, 7.648], [6.364, 8.131, 17.899], [3.826, 2.789, 8.963], [6.987, 7.413, 10.935], [9.465, 2.589, 8.416], [0.504, 2.255, 7.952], [1.815, 9.769, 15.035], [1.824, 7.706, 10.246], [0.215, 10.23, 7.909], [4.47, 8.142, 10.005], [9.564, 5.928, 6.228], [5.896, 9.677, 11.564], [0.152, 10.073, 6.274], [-0.034, 3.34, 11.892], [4.397, 4.608, 10.723], [8.408, 1.641, 5.979], [4.251, 2.934, 7.423], [5.741, 6.997, 7.65], [2.965, 9.878, 11.343], [5.97, 5.375, 7.571], [7.142, 5.053, 6.507], [6.154, 2.745, 10.885], [5.689, 0.572, 6.241], [8.088, 7.968, 7.105], [10.138, 7.206, 8.539], [9.338, 2.189, 11.57], [1.546, 5.289, 12.623], [5.996, 4.336, 10.507], [8.391, 1.663, 7.614], [3.334, 3.436, 10.348], [6.766, 9.087, 9.09], [2.854, 0.858, 6.287], [1.548, 0.157, 5.615], [4.211, 0.313, 5.571], [1.291, 0.932, 10.139], [0.225, 7.366, 10.039], [3.425, 2.096, 14.626], [6.902, 5.019, 11.682], [10.249, 8.032, 15.221], [1.871, 4.128, 10.286], [4.683, 4.481, 7.124], [1.066, 8.498, 14.382], [3.173, 8.292, 10.978], [3.614, 7.511, 12.341], [9.147, 2.319, 9.97], [3.076, 2.492, 6.362], [4.27, 3.479, 14.464], [-0.069, 5.89, 10.715], [6.43, 4.784, 9.007], [9.878, 8.59, 10.712], [9.149, 4.119, 8.019], [6.453, 2.525, 12.489], [2.651, 0.53, 7.897], [3.22, 4.762, 14.473], [9.586, 7.378, 7.005], [9.504, 0.503, 5.58], [8.792, 3.213, 5.58], [6.974, 1.133, 5.39], [3.289, 2.148, 11.355], [6.045, 9.573, 6.735], [2.316, 0.845, 11.409], [5.433, 1.809, 7.278], [8.686, 4.574, 6.525], [9.632, 0.595, 11.89], [9.686, 9.455, 12.077], [0.77, 4.654, 11.363], [1.196, 0.878, 8.531], [8.342, 9.022, 12.846], [10.424, 8.464, 6.108], [6.236, 0.464, 17.832], [0.898, 10.635, 19.028], [6.492, 5.474, 17.593], [8.053, 6.854, 18.076], [9.828, 1.513, 21.633], [6.307, 4.325, 19.37], [5.02, 6.841, 15.735], [1.037, 5.296, 19.085], [4.558, 1.59, 18.244], [9.835, 4.28, 19.152], [9.896, 9.348, 19.384], [6.306, 9.521, 19.356], [6.328, 5.292, 23.022], [8.057, 2.874, 19.728], [4.58, 9.244, 23.386], [4.507, 10.644, 19.618], [4.58, 7.876, 21.916], [9.277, 0.431, 16.777], [2.824, 4.041, 21.436], [6.328, 6.759, 21.627], [9.832, 4.041, 21.439], [9.828, 5.29, 23.024], [2.826, 1.512, 21.63], [6.49, 9.768, 13.452], [4.575, 3.994, 23.386], [1.081, 9.24, 23.388], [6.254, 7.291, 13.645], [9.827, 6.76, 21.631], [4.395, 5.412, 19.044], [1.08, 3.994, 23.398], [1.077, 1.183, 23.448], [8.078, 1.187, 23.447], [2.903, 3.036, 17.83], [8.074, 6.438, 23.445], [6.335, 4.039, 21.438], [4.579, 1.185, 23.44], [6.318, 2.943, 17.919], [4.579, 2.626, 21.915], [6.336, 9.289, 21.432], [1.312, 1.754, 17.929], [1.078, 7.875, 21.913], [1.077, 6.437, 23.445], [8.079, 7.877, 21.914], [2.695, 4.314, 19.386], [4.607, 8.127, 19.748], [1.088, 8.238, 19.813], [3.078, 8.115, 17.668], [1.129, 2.816, 19.75], [9.828, 10.537, 23.019], [2.776, 9.36, 19.168], [8.15, 2.66, 16.09], [7.376, 5.242, 15.022], [2.83, 6.761, 21.631], [6.33, 10.54, 23.018], [9.83, 9.29, 21.432], [9.358, 8.427, 17.688], [7.946, 1.583, 18.084], [8.078, 8.075, 19.828], [1.077, 2.628, 21.922], [8.08, 2.63, 21.92], [2.827, 10.537, 23.017], [8.083, 3.995, 23.397], [8.205, 10.6, 19.412], [6.215, 1.164, 13.286], [2.827, 5.289, 23.022], [6.332, 1.511, 21.628], [4.614, 2.919, 19.821], [4.58, 6.437, 23.448], [8.082, 9.244, 23.389], [4.685, 7.033, 17.798], [2.827, 9.289, 21.431], [8.129, 5.397, 19.559], [9.908, 2.653, 17.828], [1.931, 1.067, 14.61], [0.517, 5.28, 15.074], [6.886, 4.002, 16.243], [9.3, 6.095, 15.215], [0.722, 1.842, 15.783], [9.268, 5.428, 17.203], [1.571, 1.037, 12.863], [7.488, 6.557, 12.42], [7.919, 7.367, 15.926], [4.31, 7.608, 14.06], [7.392, 9.817, 15.295], [9.648, 1.985, 16.25], [8.848, 9.209, 16.011], [9.048, 6.304, 13.416], [2.148, 7.204, 14.423], [2.949, 0.488, 17.654], [8.094, 2.655, 12.508], [4.62, 9.273, 14.236], [5.178, 3.575, 15.792], [6.577, 6.713, 15.2], [5.347, 3.516, 13.249]]}, "run_times": ["melt and quench of 2 cells with the learned potential PET-MAD, 64 runs (166 atoms): 2,324 to 5,666 s each on 4 vCPUs (AMD EPYC, Intel Xeon).", "r²SCAN relaxation, 128 runs (166 atoms): 115 to 806 s each on 16 vCPUs (AMD EPYC, Intel Xeon).", "HSE06 single point, 4 runs (166 atoms): 637 to 804 s each on 16 vCPUs (AMD EPYC, Intel Xeon)."]}